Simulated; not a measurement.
{"formula": "CaTaO2N", "space_group": "Pmc2_1", "property": "an insulator's quasiparticle gap, as photoemission measures it", "method": {"name": "G₀W₀, starting from the crystal as relaxed in r²SCAN", "program": "dft", "settings": {"start": "r²SCAN"}, "as_run": ["G₀W₀ from r²SCAN, by the DFT code, on the structure that r²SCAN relaxed in the DFT code, with the screening's full dependence on frequency and without spin–orbit coupling or phonons."], "by_quantity": ["band gap, least direct gap: G₀W₀ from r²SCAN"], "in_general": "One step of many-body perturbation theory corrects a starting functional's band edges for screened exchange and correlation. Excitons, phonons and spin–orbit coupling, which usually lower absorption edges, are left out. Started from r²SCAN it averaged 0.1 eV above 24 simple solids' measured gaps, and started from HSE06 0.3, scattering by 0.2. From r²SCAN, shallow filled d levels left gaps too narrow, by 1.4 eV in CuCl and 0.5 in ZnO, probably partly because our basis is incomplete. The DFT code calculates the quasiparticle levels. Our own scripts extrapolate them in plane waves and k-points, interpolate the corrections onto the crystal's denser bands, and for heavy atoms may estimate spin–orbit coupling from its effect in r²SCAN.", "caveats": ["The real crystal has O and N mixed. This is an ordered model of it."]}, "notes": ["G₀W₀ from r²SCAN, by the DFT code, on the structure that r²SCAN relaxed in the DFT code, with the screening's full dependence on frequency and without spin–orbit coupling or phonons."], "structure": {"cell": {"a": 7.788, "b": 5.559, "c": 5.667}, "sites": [["Ca", "2a", 0, 0.2352, 0], ["Ca", "2b", 0.5, 0.2565, 0.0825], ["Ta", "4c", 0.2543, 0.2645, 0.5469], ["O", "2a", 0, 0.329, 0.5475], ["O", "2b", 0.5, 0.1531, 0.5026], ["O", "4c", 0.2034, 0.0378, 0.2348], ["N", "4c", 0.2953, 0.4643, 0.8154]], "relaxed_in": "r²SCAN", "starting_structure": "a calculated one from the Materials Project"}, "values": {"band_gap_by_G₀W₀_from_r²SCAN_in_eV": 2.92, "least_direct_gap_by_G₀W₀_from_r²SCAN_in_eV": 2.98, "excess_of_the_least_direct_gap_over_the_band_gap_by_G₀W₀_from_r²SCAN_in_eV": 0.06}, "notes_on_the_results": {"notes": ["Band gap by G₀W₀: 2.92 eV, indirect, from the zone-boundary point k = (0.5, 0, 0) to Γ. The least direct gap is 2.98 eV, at Γ. Here k is in the reciprocal axes of the conventional cell.", "In r²SCAN, G₀W₀'s two edge states lie 2.01 eV apart. With bare exact exchange in place of r²SCAN's exchange and correlation they would lie 9.6 eV apart, so screening takes back 6.7 eV. The quasiparticles' weights Z are 0.76 at the top and 0.80 at the bottom.", "Convergence: 32 k-points, with the screening and the empty bands cut off at 100 eV, give an unconverged 2.72 eV. Extrapolating the mesh, from 8 and 32 points, changes that by 0.00 eV. Extrapolating the basis, by runs with harder PAW files and cutoffs of up to 260 eV on a coarser mesh, and by a remainder that is fitted to higher cutoffs in small cells, changes it by +0.19 eV. The numerical error is about ±0.06 eV, mostly from the basis.", "Spin–orbit coupling narrows r²SCAN's gap by 0.05 eV, and with its effect on each edge G₀W₀ would give about 2.87 eV."], "on_the_method": {"caveats": ["The numerical error is about ±0.06 eV, mostly from the basis."], "uncertainty_of_the_calculation": {"band gap": "0.06 eV"}}}, "run_times": {"this_calculation": ["G₀W₀@r²SCAN quasiparticle energies with their ground state, 4 runs (20 atoms): from 12 s (2 k-points, 637 bands, 100 eV screening cutoff) to 37 s (8 k-points, 637 bands, 100 eV screening cutoff) on 4 vCPUs (AMD EPYC), summing to 1.8 min.", "G₀W₀@r²SCAN quasiparticle energies with their ground state, 2 runs (20 atoms): 59 s (32 k-points, 637 bands, 100 eV screening cutoff) and 62 s (2 k-points, 2,444 bands, 260 eV screening cutoff) on 16 vCPUs.", "r²SCAN single point with band energies, 2 runs (20 atoms, 36 k-points): 10 s (bands at 2 k-points) and 11 s (bands at 5 k-points) on 4 vCPUs (AMD EPYC).", "r²SCAN+SOC single point with band energies (20 atoms, 36 k-points, with a search for the band edges over many further k-points): 21 s on 16 vCPUs (AMD EPYC).", "Together these used 46 vCPU-minutes."]}}